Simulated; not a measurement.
{"formula": "Sr3Ir2O7", "space_group": "P2/c", "property": "Mössbauer parameters", "of": {"nucleus": "193Ir"}, "method": {"name": "r²SCAN", "program": "dft", "known_error": "These runs use the DFT code's usual PAW data, as the ground state did."}, "notes": ["The hyperfine field rests on the calculated magnetic order, leaves out its orbital and dipolar parts, which can be as large, and isn't given as a value. It has hardly been tested at this nucleus, and may be several times off.", "Spin–orbit coupling is left out, which can move the gradients at and beside Ir. In our tests it moved some heavy elements' by next to nothing, and Bi's in Bi₂Se₃ by over half.", "The gradients are those of the magnetic state, whose order, uneven filling of the orbitals or slight distortion can give a site a gradient or an asymmetry that the structure's symmetry forbids.", "The gradient at Ir depends on how its open d shell is filled, which spin–orbit coupling, left out here, can change. In our tests on four salts of Fe with nearly degenerate d orbitals, the splittings were mostly 1.6 to 3 times too large.", "The remaining notes are on the crystal's structure and ground state.", "With spin–orbit coupling a gap in r²SCAN is usually too narrow, so it needn't be nearer the real one than the gap without.", "The magnetic orders were compared without spin–orbit coupling, which is strong on Ir, and can change which is lowest.", "r²SCAN can choose the wrong magnetic order, or give one to a crystal that really has none."], "caution": "The crystal's structure or ground state is in some doubt; see the notes after the results.", "values": {"sites": {"Ir": {"isomer_shift_mm_per_s": -1.25, "quadrupole_splitting_mm_per_s": 3.47, "Vzz_1e21_V_per_m2": 22.2, "asymmetry": 0.27, "Vzz_axis": "towards a neighbouring O", "contact_hyperfine_field_T": null}}}, "structure": {"cell": {"a": 10.825, "b": 5.516, "c": 5.496, "beta": 104.43}, "sites": [["Sr", "2e", 0, 0.2436, 0.25], ["Sr", "4g", 0.3744, 0.251, 0.4415], ["Ir", "4g", 0.1947, 0.2517, 0.8459], ["O", "2e", 0, 0.7717, 0.25], ["O", "4g", 0.1886, 0.4418, 0.5357], ["O", "4g", 0.1975, 0.0587, 0.1551], ["O", "4g", 0.388, 0.2555, 0.9416]], "relaxed_in": "r²SCAN", "starting_structure": "a calculated one from the Materials Project"}, "ground_state": {"method": "r²SCAN", "program": "dft", "energy_above_hull_meV_per_atom": 30, "magnetic_order": "antiferromagnetic"}, "notes_on_the_results": {"notes": ["The parameters are for atoms at rest. Velocities are for the γ ray of 73 keV. The splitting has the sign of eQVzz, for the ground level's tabulated quadrupole moment Q of +751 mb (Stone, IAEA, INDC(NDS)-0833, 2021).", "At Ir the calculation gives a contact hyperfine field of size 22.3 T.", "By Löwdin's projections in the DFT code, Ir's d orbitals hold 7.04 electrons, and dxy + dx²−y² − (dxz + dyz)/2 − dz² is +0.22, with z along the axis of Vzz. These counts move charge from anions to cations, so they compare only between sites with like neighbours, and to about 0.03 electron. A positive imbalance makes Vzz more positive, but uneven p orbitals, which aren't counted, often outweigh it.", "The isomer shift is against Ir metal, from the density at the nucleus by a straight line that is fitted to the measured shifts of 7 sites. So few sites make the known error itself unsure, and five of them are complex ions, which we calculated in salts of our own choice.", "The remaining notes are on the crystal's structure and ground state.", "The crystal's relaxation began in space group Ccce with 24 atoms in the primitive cell, and didn't keep that symmetry.", "Without a U, the gap in r²SCAN of a compound with moments on an open d shell can be several times too narrow."]}, "run_times": {"this_property": ["r²SCAN single point with electric field gradients (48 atoms, 160 k-points, spin-polarised): 4.0 min on 16 vCPUs (Intel Xeon).", "r²SCAN single point (48 atoms, 160 k-points, spin-polarised): 5.6 min on 16 vCPUs (AMD EPYC).", "Together these used 2.6 vCPU-hours."]}}